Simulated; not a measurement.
{"formula": "YRh3B", "space_group": "Pm-3m", "property": "optical response and colour of a metal", "method": {"name": "r²SCAN", "program": "dft", "known_error": "In our tests on 21 metals, its reflectance near 633 nm missed the measured one by 4 percentage points in the median, but by 19 to 28 in copper, TiN and AuAl₂, and in an earlier test by 38 in VN."}, "notes": ["The spectrum is that of independent particles, without local fields or spin–orbit coupling. The free electrons' damping isn't calculated, but taken as 0.1 eV. The transitions between bands are smeared by 0.1 eV, and their lifetimes, which would smooth peaks and dips, are left out.", "A reflectance is a flat surface's at normal incidence, and the colour is that of its mirror reflection in daylight. They and ε are means over polarisations. The film is free-standing and has that mean ε, and the sunlight is AM1.5G. The sphere is far smaller than the wavelength, and a value for a range is a mean over photon energy.", "These are the figures of the magnetic order that is given, and can change much with that order. The plasma energy and colour can be far off if the moments are false.", "The lowest plasmon is taken as the first energy at which ε₁ rises through zero with an ε₂ under 2, or under 5 if that zero is sharp. The strongest peak of energy loss can lie far higher. Over 8 eV ε₁ often grazes zero, so the plasmon can be many eV wide, and another zero could have counted. Its energy hasn't been tested against measurement."], "caution": "The crystal's structure or ground state is in some doubt; see the notes after the results.", "values": {"unscreened_plasma_energy_of_free_electrons_eV": 3.6, "lowest_plasmon_eV": 13.83, "interband_onset_eV": null, "reflectance_percent": {"450 nm": 63, "550 nm": 54, "633 nm": 55, "650 nm": 55}, "permittivity_at_633_nm": {"ε1": 13, "ε2": 30}, "interband_ε2": {"0.5 eV": 17, "0.75 eV": 13, "1 eV": 13, "1.25 eV": 17, "1.5 eV": 17, "2 eV": 29, "3 eV": 13, "5 eV": 10}, "colour_CIELAB": {"L*": 80, "a*": 1, "b*": -6, "C*": 6}, "sunlight_absorbed_by_an_opaque_piece_percent": 47, "daylight_through_a_10_nm_film_percent": 15, "absorption_of_a_small_sphere_in_water_um2_per_um3": {"400 to 700 nm": 11, "700 to 1350 nm": 3.3}, "mean_interband_ε2_from_800_to_2500_nm": 15}, "structure": {"cell": {"a": 4.175}, "sites": [["Y", "1a", 0, 0, 0], ["Rh", "3c", 0, 0.5, 0.5], ["B", "1b", 0.5, 0.5, 0.5]], "relaxed_in": "r²SCAN", "starting_structure": "a measured one from the Crystallography Open Database"}, "ground_state": {"method": "r²SCAN", "program": "dft", "energy_above_hull_meV_per_atom": 0, "magnetic_order": "ferromagnetic", "kind_of_order_is_decided_in_this_method": false}, "notes_on_the_results": {"notes": ["The mean ε₁ first rises through zero at 0.72 eV, but with an ε₂ of 17 that is too damped to count as a plasmon. The lowest zero that is sharp, or has little loss, is the plasmon at 13.83 eV.", "Up to 8 eV, the mean ε₂ of the transitions between bands has local peaks of 32 at 2.5 eV, 11 at 4.6 eV and 10 at 5.5 eV. It is already over 1 at 0.3 eV, the lowest energy that is looked at, so no onset is given. A clear window, in which it stays under 1 just above the plasmon, is looked for only where the plasmon lies under 5 eV.", "Between 0.5 and 5 eV, a small sphere of it in water absorbs with its most prominent peak at 3.80 eV, where its cross-section for each volume is 41 μm² per μm³ and ε is −0.28 + 8.9i. By 5 eV that cross-section has risen further, to 50. The sphere's plasmon needs ε₁ near −3.5 and a small ε₂.", "The remaining notes are on the crystal's structure and ground state.", "The magnetic order is undecided, since the lowest states are too close to rank with confidence. DFT often gives a metal weak moments that the real one lacks, so this one's may not be real."]}, "run_times": {"this_property": ["r²SCAN single point with independent-particle optics (5 atoms, 1,372 k-points, 43 empty bands, spin-polarised): 2.0 min on 4 vCPUs (AMD EPYC)."]}}